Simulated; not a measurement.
{"formula": "BiMgIO6", "space_group": "P312", "property": "band gap under pressure", "method": {"name": "r²SCAN, from cells of slightly less and more volume with the shape and atoms relaxed, at 0 K", "program": "dft", "known_error": "In our tests of r²SCAN on nine mostly stiff crystals without moments, the gap's dE/d ln V was on average 1.0 eV from the measured one and its dE/dP 7 meV per GPa, though a soft crystal's error per GPa can be many times that."}, "notes": ["The slopes leave out spin–orbit coupling, which can change them.", "The remaining notes are on the crystal's structure and ground state.", "With spin–orbit coupling a gap in r²SCAN is usually too narrow, so it needn't be nearer the real one than the gap without."], "caution": "Some of these results are doubtful; see the notes after them.", "values": {"gap_slope_with_pressure_meV_per_GPa": -1.4, "gap_slope_with_log_volume_eV": 0.18, "least_direct_gap_slope_with_log_volume_eV": 0.0, "hydrostatic_bulk_modulus_GPa": 129}, "structure": {"cell": {"a": 5.225, "c": 4.936}, "sites": [["Bi", "1a", 0, 0, 0], ["Mg", "1d", "1/3", "2/3", 0.5], ["I", "1f", "2/3", "1/3", 0.5], ["O", "6l", 0.3796, 0.0252, 0.7151]], "relaxed_in": "r²SCAN", "starting_structure": "a calculated one from the Alexandria database"}, "ground_state": {"method": "r²SCAN", "program": "dft", "energy_above_hull_meV_per_atom": 0, "band_gap_eV": 2.28, "band_gap_with_spin_orbit_eV": 1.79, "magnetic_order": "none"}, "notes_on_the_results": {"notes": ["With 2% less and more volume (steps of 0.02 in ln V), and the shape and atoms relaxed, the pressure changes by +2.68 and −2.47 GPa, which is a bulk modulus of 129 GPa. Each 1% of volume changes a by 0.27% and c by 0.46%.", "The r²SCAN gap changes by −5 meV when squeezed and by +2 meV when stretched, so dE/d ln V is 0.18 eV and dE/dP is −1.4 meV per GPa. The two sides differ, so that slope is rough.", "The least direct gap changes by −2 meV when squeezed and by −2 meV when stretched, so its dE/d ln V is 0.00 eV and its dE/dP is 0.0 meV per GPa. The two sides differ, so that slope is rough.", "A slope of under 1 eV in the volume is within the method's error, so even its sign is unsure.", "The remaining notes are on the crystal's structure and ground state.", "Without spin–orbit coupling, a wide gap in r²SCAN of an oxide of Bi is typically within about 10% of the measured edge of absorption."]}, "run_times": {"this_property": ["r²SCAN relaxation in a fixed cell, 5 runs (9 atoms, 392 k-points): from 5 s (1 step) to 17 s (4 steps) on 16 vCPUs (Intel Xeon), summing to 55 s.", "r²SCAN single point with band energies, 3 runs (9 atoms, 96 k-points): from 11 s (bands at 39 k-points) to 15 s (bands at 43 k-points) on 4 vCPUs (Intel Xeon), summing to 40 s.", "Together these used 17 vCPU-minutes."]}}